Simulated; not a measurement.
{"formula": "Am2O2S", "space_group": "P-3m1", "property": "band gap", "method": {"name": "HSE06, without phonons or spin–orbit coupling", "program": "our DFT code", "known_error": "We have no test on such magnets, and in our tests on four magnetic dioxides of actinides HSE06 missed the measured gap by 0.3 eV on average."}, "notes": ["The least direct gap is taken within one spin.", "With americium this gap may depend on the code: in our one test, of its diiodide, VASP's was 0.4 eV narrower than our DFT code's.", "HSE06 with spin–orbit coupling isn't set up here for magnets.", "Spin–orbit coupling, which is left out, splits a partly filled f shell, and may change this gap markedly.", "The remaining notes are on the crystal's structure and ground state.", "Nearly all the compounds of Am from which the hull is built are copies of like elements' compounds, so a missing competing phase is likelier than usual.", "A partly filled 5f shell has several states in r²SCAN, and a calculation can end in one that is up to 0.1 eV per atom above the lowest, with another gap and another ranking of the magnetic orders. In our tests against measurement, r²SCAN bound trivalent americium too weakly, by about 0.8 eV for each Am atom, and tetravalent by 0.4. So it can make americium divalent where it really isn't.", "The ground state's moments on americium are the spins alone, without the orbital moments that spin–orbit coupling brings. In trivalent americium, the usual kind, the orbital moment cancels the spin, so americium may really have no moment.", "r²SCAN can give a metal moments that are too large, or that the real one lacks, and can choose the wrong order."], "caution": "The crystal's structure or ground state is in some doubt; see the notes after the results.", "structure": {"cell": {"a": 3.913, "c": 6.732}, "sites": [["Am", "2d", "1/3", "2/3", 0.2785], ["O", "2d", "1/3", "2/3", 0.6269], ["S", "1a", 0, 0, 0]], "relaxed_in": "r²SCAN", "starting_structure": "a guess, made by putting other elements into another crystal's structure, with its cell estimated from like compounds, by learned potentials and a fit to DFT's volumes"}, "values": {"band_gap_eV": 1.59, "gap_type": "indirect", "valence_top_at": "A", "conduction_bottom_at": "Γ", "least_direct_gap_eV": 1.68, "least_direct_gap_at": "Γ", "band_gap_with_spin_orbit_eV": null}, "ground_state": {"method": "r²SCAN", "program": "our DFT code", "energy_above_hull_meV_per_atom": 0, "band_gap_eV": 0.0, "band_gap_with_spin_orbit_eV": 0.0, "magnetic_order": "ferromagnetic"}, "notes_on_the_results": {"notes": ["Both edges belong to the majority spin.", "The structure was relaxed as a metal's, since r²SCAN leaves it no gap.", "The remaining notes are on the crystal's structure and ground state.", "r²SCAN puts the filled 5f levels of americium too high and the empty ones too low, which can close a gap, and then makes its magnetic order unreliable. Such salts are usually insulators, so the real crystal may well have a gap.", "Spin–orbit coupling takes the ground state's density of states at the Fermi level from 0.52 to 0.88 per eV per atom. So large a change may come from a sharp peak, and is then unreliable."]}, "run_times": {"this_property": ["Our DFT code, HSE06 single point with band energies, 2 runs (5 atoms, 196 k-points, bands at 7 k-points, spin-polarised): 70 s to 3.2 min each on 16 vCPUs.", "Our DFT code, PBEsol+U single point, 2 runs (5 atoms, 36 k-points, spin-polarised): 7 to 8 s each on 4 vCPUs (Intel Xeon).", "Our DFT code, PBEsol+U search for the lowest filling of the orbitals (5 atoms, 36 k-points, spin-polarised, light settings): 17 s on 4 vCPUs (Intel Xeon).", "Together these used 72 vCPU-minutes."]}}